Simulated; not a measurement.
{"formula": "Ag3VSeS3", "space_group": "R3m", "property": "infrared spectrum", "method": {"name": "r²SCAN+rVV10, from the harmonic vibrations at Γ and the Born charges, with the response to a field in r²SCAN", "program": "dft", "known_error": "In our tests of r²SCAN on 200 measured infrared and Raman lines of 41 crystals, half of the frequencies were within 1.6% and nine in ten within 7%, soft ones worst, but no intensity was compared with a measurement."}, "notes": ["By symmetry, the optical modes are 5A1 + 7E, seen in both Raman and infrared spectra; and 2A2, seen in neither.", "Only a few kinds of bond are examined in naming a mode's motion, so it may also stretch others.", "The lines are at their harmonic, transverse frequencies. Stability away from Γ wasn't calculated. Intensities are areas, averaged over directions and for a mole of the formula as it's written. A relative one has the largest as 100, and is null where symmetry forbids the line. Brackets give the direction of the field that is absorbed. Only the main shares of the kinetic energy are given.", "The remaining notes are on the crystal's structure and ground state.", "r²SCAN+rVV10 puts Cu's and Ag's filled d levels too high, so such a compound's gap is typically 0.6 to 1.1 eV too narrow, and can close."], "structure": {"cell": {"a": 8.577, "c": 9.94}, "sites": [["Ag", "9b", 0.1675, 0.8325, 0], ["V", "3a", 0, 0, 0.1646], ["Se", "3a", 0, 0, 0.4075], ["S", "9b", 0.1921, 0.8079, 0.7553]], "relaxed_in": "r²SCAN+rVV10", "starting_structure": "a calculated one from the Open Quantum Materials Database"}, "values": {"infrared_active_lines": 12, "strongest_line_cm-1": 396, "its_intensity_km_per_mol": 427, "total_intensity_km_per_mol": 590, "highest_polar_longitudinal_frequency_cm-1": 407, "lines": [{"frequency_cm-1": 32, "symmetry": "E (⊥ c)", "relative_intensity": 0, "raman_active": true, "kinetic_energy": "Ag 82%"}, {"frequency_cm-1": 36, "symmetry": "A2", "relative_intensity": null, "raman_active": false, "kinetic_energy": "Ag 90%"}, {"frequency_cm-1": 101, "symmetry": "A1 (∥ c)", "relative_intensity": 0, "raman_active": true, "kinetic_energy": "Ag 85%"}, {"frequency_cm-1": 107, "symmetry": "E (⊥ c)", "relative_intensity": 0, "raman_active": true, "kinetic_energy": "Ag 94%"}, {"frequency_cm-1": 131, "symmetry": "A1 (∥ c)", "relative_intensity": 2, "raman_active": true, "kinetic_energy": "Ag 40%, Se 38%, V 18%"}, {"frequency_cm-1": 140, "symmetry": "E (⊥ c)", "relative_intensity": 6, "raman_active": true, "kinetic_energy": "Ag 34%, S 33%, V 30%"}, {"frequency_cm-1": 185, "symmetry": "E (⊥ c)", "relative_intensity": 0, "raman_active": true, "kinetic_energy": "Se 67%, Ag 17%"}, {"frequency_cm-1": 246, "symmetry": "A2", "relative_intensity": null, "raman_active": false, "kinetic_energy": "S 90%"}, {"frequency_cm-1": 252, "symmetry": "A1 (∥ c)", "relative_intensity": 5, "raman_active": true, "kinetic_energy": "S 33%, Se 33%, V 22%"}, {"frequency_cm-1": 269, "symmetry": "E (⊥ c)", "relative_intensity": 1, "raman_active": true, "kinetic_energy": "S 87%"}, {"frequency_cm-1": 299, "symmetry": "E (⊥ c)", "relative_intensity": 1, "raman_active": true, "kinetic_energy": "S 96%"}, {"frequency_cm-1": 310, "symmetry": "A1 (∥ c)", "relative_intensity": 0, "raman_active": true, "kinetic_energy": "S 71%, V 21%"}, {"frequency_cm-1": 375, "symmetry": "A1 (∥ c)", "relative_intensity": 20, "raman_active": true, "kinetic_energy": "S 70%, V 29%", "motion": "stretches V–S"}, {"frequency_cm-1": 396, "symmetry": "E (⊥ c)", "relative_intensity": 100, "raman_active": true, "kinetic_energy": "V 53%, S 46%", "motion": "stretches V–S"}]}, "ground_state": {"method": "r²SCAN+rVV10", "program": "dft", "energy_above_hull_meV_per_atom": 81, "magnetic_order": "none"}, "notes_on_the_results": {"notes": ["The Born charges, as means over directions and each element's atoms, are 0.30 for Ag, 1.78 for V, −0.60 for Se and −0.70 for S. A line's dipole needn't follow from the mean Born charges, since their principal values run from −1.60 to −0.11 for Se and from −2.00 to −0.01 for S."]}, "run_times": {"this_property": ["r²SCAN+rVV10 finite-difference Γ-point phonons with their ground state (8 atoms, 112 k-points): 1.7 min on 16 vCPUs (Intel Xeon).", "r²SCAN DFPT permittivity and Born charges with their ground state (8 atoms, 112 k-points, further k-points of its own for the field's response): 21 s on 16 vCPUs (AMD EPYC).", "Together these used 32 vCPU-minutes."]}}